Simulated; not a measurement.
{"material": "amorphous SiO₂/largely crystalline HfO₂ with an oxide layer of 75% Ac and 25% Sr", "family": "dipole layers between amorphous silica and largely crystalline hafnia", "design": {"dopant": "Ac", "codopant": "Sr", "share": 25}, "added_cations_1e14_per_cm2": {"Ac": 5.44, "Sr": 1.81}, "method": "Learned potentials made this structure. NEP89 quenched the two films, and PET-MAD relaxed them, and then, with every mass set to 25 u, melted the middle of the stack at 5000 K, held it at 3200 K for 4.5 ps, cooled it to 1400 K in 9 ps and then to 100 K, and relaxed it. r²SCAN at 500 eV (PAW, Γ point, dipole correction) then relaxed it for up to 12 steps, towards 0.12 eV/Å. Atoms tagged 0 stayed where the potentials put them, and those tagged 2 moved as one body. The undoped stacks' and crystalline oxides' values were calculated beforehand in the DFT code, with the same PAW files. A threshold shift is the vacuum step of a blank, which is the same stack with a layer of HfO₂, less this stack's.", "check_against_measurements": "This method missed its check: for six elements, differences between mean shifts were 0.32 V off, where 0.25 was allowed and predicting no change gives 0.44. That supports a large change's direction, and not its size. The other quantities are unchecked. No measured shift was compared for Ac. Measured with Sr alone, in other stacks: the most negative of five caps of unknown dose (Kirsch et al., Applied Physics Letters, 2008), whose shifts were 0.25 to 0.6 V in size (Sivasubramani et al., VLSI Symposium 2007).", "limits": "There is no silicon channel, gate metal or fixed charge, and the layer was put at the interface by hand. The potentials have no explicit long-range electrostatics. PET-MAD's energies favour large dipoles more than r²SCAN's do, so it probably exaggerates differences between layers. The slab's free faces can set its gap. The melt's height is fixed by an assumed volume for each oxide, which the added thickness mostly repeats.", "note": "This is one small glass. Its step scatters from glass to glass by 0.6 to 1.2 V, depending on the layer, so only the mean of many is a prediction. A state's shares are as the DFT code divides it among the atoms, and another division would give other shares.", "zero_of_the_shifts": "The blank only adds HfO₂ to HfO₂, which should shift nothing, yet its vacuum step lies 0.26 ± 0.05 V from that of the stack with no layer, for an unknown cause. So the zero of these shifts is unsure by about that much, and those from the blank were mostly more negative than the measured ones.", "threshold_shift_of_all_cells_V": {"mean": -0.721, "standard_error": 0.079, "cells": 128, "mean_from_the_stack_with_no_layer": -0.456}, "r2SCAN": {"vacuum_step_hafnia_less_silica_eV": -0.58, "slab_gap_eV": 4.179, "highest_filled_state_shares": {"O": 0.95, "Si": 0.01, "Hf": 0.01, "Ac": 0.03, "Sr": 0.0}, "lowest_empty_state_shares": {"O": 0.65, "Si": 0.13, "Hf": 0.04, "Ac": 0.13, "Sr": 0.06}, "threshold_shift_V": -0.336, "largest_force_left_eV_per_angstrom": 0.184, "dopants": {"Ac": {"effective_coordination_number": 5.45, "oxygen_bond_angstrom": 2.538, "share_of_its_oxygens_on_Si": 0.42, "share_of_its_oxygens_on_Hf": 0.58}, "Sr": {"effective_coordination_number": 5.26, "oxygen_bond_angstrom": 2.566, "share_of_its_oxygens_on_Si": 0.91, "share_of_its_oxygens_on_Hf": 0.0}}, "Si_O_Si_bridges": 42, "oxygens_on_one_Si": 13, "O_O_bonds": 0}, "structure_from_the_learned_potentials": {"cell_angstrom": [10.5, 10.5, 30.0], "elements": "O O O O O O O O O O Si O O Si O Si O Si Si Si O O Si O Si Si O O O O O O O O O Si Si Si Si O O O O Si Si Si Si O O O O O O Si O Si Si Si O Si Si O O O Si O O O O O O O O O Hf O O Hf O O O O Hf Hf O Hf Hf O O O O O O O Hf Hf Hf O O O Hf O O O O Hf O O O O O Hf Hf O O O O Hf O O O Hf Hf O O Hf Hf O O O Hf O Hf O O Hf Hf O Hf O Hf O O O O O Ac Ac Ac O Sr Ac O Ac O O Ac O O Sr O O O", "tags": "1111110101100110011011001100011111101000000011001010110101000101010000002122121222221111211211111221122111122212122222112121221122222111112122111111111111111111111", "positions_angstrom": [[10.409, 8.506, 11.774], [9.682, 5.854, 11.35], [8.454, 9.675, 10.213], [0.297, 0.772, 10.665], [8.896, 4.904, 16.673], [6.485, 6.377, 17.114], [4.453, 9.65, 6.876], [6.346, 3.775, 16.892], [8.537, 1.467, 6.427], [6.158, 8.021, 10.496], [3.231, 6.048, 12.063], [7.376, 3.233, 5.114], [0.946, 4.693, 7.116], [2.206, 3.177, 12.979], [5.934, 0.025, 10.66], [6.876, 3.673, 9.037], [5.668, 2.308, 6.639], [4.754, 1.911, 13.851], [0.598, 2.41, 10.31], [7.638, 4.477, 6.155], [7.598, 4.642, 10.169], [6.952, 2.133, 9.568], [7.037, 1.801, 5.899], [3.736, 7.984, 8.935], [7.29, 5.049, 16.458], [9.942, 10.151, 9.7], [4.227, 7.091, 6.528], [0.634, 2.072, 6.707], [2.06, 8.692, 7.009], [8.053, 1.332, 13.359], [1.756, 6.544, 11.578], [4.258, 6.186, 10.782], [5.466, 0.478, 13.379], [9.794, 3.434, 10.22], [1.543, 8.814, 14.721], [10.15, 5.696, 7.14], [0.811, 7.36, 15.117], [1.544, 3.213, 7.445], [5.978, 0.838, 9.286], [6.539, 0.26, 5.522], [0.088, 8.867, 8.841], [5.784, 6.479, 8.504], [7.687, 3.846, 7.653], [4.573, 2.698, 7.765], [7.043, 0.096, 13.607], [4.963, 7.183, 9.713], [0.469, 8.68, 7.259], [9.09, 5.178, 6.014], [3.834, 6.942, 13.263], [5.279, 3.87, 8.68], [4.5, 1.601, 15.402], [10.352, 9.984, 6.484], [1.346, 2.877, 11.649], [7.03, 9.332, 10.915], [9.738, 0.863, 8.614], [0.252, 6.986, 12.054], [5.798, 6.813, 6.897], [9.241, 4.971, 10.041], [4.536, 1.378, 8.721], [9.944, 0.983, 7.014], [3.575, 8.362, 7.346], [7.316, 9.362, 12.515], [6.461, 5.6, 6.068], [1.281, 3.257, 14.275], [6.073, 9.755, 6.739], [3.306, 1.938, 13.096], [9.519, 5.755, 8.633], [6.605, 8.215, 6.587], [3.15, 3.108, 7.104], [6.627, 10.364, 8.154], [1.504, 2.949, 9.033], [10.481, 7.232, 6.742], [4.62, 1.39, 23.069], [2.784, 1.611, 17.579], [1.118, 8.111, 24.458], [1.115, 9.365, 22.875], [9.882, 10.495, 21.156], [6.366, 5.526, 23.358], [8.166, 10.456, 19.114], [1.12, 6.64, 23.07], [6.366, 4.152, 24.828], [8.114, 9.367, 22.875], [9.867, 5.528, 23.358], [4.619, 2.859, 24.46], [0.135, 6.759, 13.7], [1.242, 4.078, 20.746], [9.938, 1.101, 19.06], [9.913, 4.894, 21.171], [8.117, 6.642, 23.068], [7.926, 5.32, 19.232], [4.094, 10.238, 19.078], [1.12, 4.114, 22.878], [6.326, 8.006, 20.9], [6.301, 0.045, 21.048], [2.818, 1.334, 19.644], [1.066, 9.087, 20.749], [6.661, 1.403, 19.576], [2.869, 1.712, 24.886], [2.867, 4.153, 24.836], [1.187, 10.424, 19.213], [8.045, 4.108, 20.764], [9.862, 1.713, 24.885], [2.869, 6.963, 24.886], [6.32, 5.341, 21.215], [10.329, 1.381, 17.196], [6.304, 6.537, 19.419], [4.691, 2.408, 19.268], [6.367, 9.403, 24.834], [8.118, 1.395, 23.06], [4.617, 6.642, 23.067], [2.855, 7.962, 21.003], [9.865, 0.277, 23.359], [4.665, 3.898, 20.782], [6.366, 6.961, 24.885], [9.867, 6.963, 24.884], [4.623, 9.366, 22.873], [4.614, 4.114, 22.877], [2.867, 0.277, 23.358], [10.116, 7.857, 16.097], [8.474, 2.482, 19.596], [1.116, 1.39, 23.075], [4.552, 9.131, 20.709], [4.619, 8.111, 24.458], [2.92, 2.827, 21.02], [2.868, 9.404, 24.827], [8.117, 2.861, 24.454], [4.725, 2.576, 17.147], [6.405, 2.846, 21.013], [8.117, 4.119, 22.872], [6.372, 1.71, 24.883], [8.116, 8.112, 24.459], [9.866, 4.155, 24.83], [6.37, 0.274, 23.358], [2.876, 5.331, 21.225], [1.435, 5.161, 19.015], [2.948, 6.543, 19.544], [8.146, 9.076, 20.649], [4.338, 8.575, 15.93], [1.117, 2.863, 24.462], [2.849, 0.022, 21.263], [2.868, 5.525, 23.363], [9.862, 9.404, 24.83], [9.882, 7.981, 20.536], [4.594, 5.223, 19.235], [7.419, 9.862, 14.981], [7.001, 5.213, 14.829], [9.824, 6.672, 18.269], [2.425, 9.54, 17.166], [6.432, 9.244, 17.046], [6.132, 1.041, 17.663], [3.636, 9.263, 13.61], [7.862, 3.743, 13.267], [1.828, 6.334, 15.835], [1.137, 3.409, 16.677], [7.741, 7.975, 18.849], [1.592, 7.882, 18.762], [4.325, 6.016, 15.528], [4.582, 7.733, 18.98], [5.694, 3.131, 13.444], [9.792, 9.608, 13.828], [0.866, 2.489, 19.582], [3.492, 4.072, 16.56], [3.09, 4.538, 12.675]]}, "structure_after_r2SCAN": {"cell_angstrom": [10.5, 10.5, 30.0], "elements": "O O O O O O O O O O Si O O Si O Si O Si Si Si O O Si O Si Si O O O O O O O O O Si Si Si Si O O O O Si Si Si Si O O O O O O Si O Si Si Si O Si Si O O O Si O O O O O O O O O Hf O O Hf O O O O Hf Hf O Hf Hf O O O O O O O Hf Hf Hf O O O Hf O O O O Hf O O O O O Hf Hf O O O O Hf O O O Hf Hf O O Hf Hf O O O Hf O Hf O O Hf Hf O Hf O Hf O O O O O Ac Ac Ac O Sr Ac O Ac O O Ac O O Sr O O O", "tags": "1111110101100110011011001100011111101000000011001010110101000101010000002122121222221111211211111221122111122212122222112121221122222111112122111111111111111111111", "positions_angstrom": [[10.383, 8.882, 11.303], [9.594, 6.119, 11.244], [8.321, 9.695, 10.06], [0.203, 0.853, 10.716], [8.97, 5.447, 16.131], [6.625, 6.955, 16.783], [4.453, 9.65, 6.876], [6.43, 4.366, 16.428], [8.537, 1.467, 6.427], [6.111, 7.986, 10.55], [3.089, 6.256, 11.869], [7.376, 3.233, 5.114], [0.946, 4.693, 7.116], [2.21, 3.355, 12.871], [5.806, -0.035, 10.604], [6.876, 3.673, 9.037], [5.668, 2.308, 6.639], [4.889, 2.242, 13.669], [0.558, 2.449, 10.297], [7.638, 4.477, 6.155], [7.587, 4.677, 10.148], [6.951, 2.129, 9.559], [7.037, 1.801, 5.899], [3.736, 7.984, 8.935], [7.362, 5.662, 16.038], [9.936, 10.07, 9.818], [4.227, 7.091, 6.528], [0.634, 2.072, 6.707], [2.06, 8.692, 7.009], [8.184, 1.627, 12.945], [1.653, 6.782, 11.264], [4.18, 6.121, 10.653], [5.609, 0.852, 13.12], [9.82, 3.564, 10.283], [1.67, 9.343, 14.207], [10.15, 5.696, 7.14], [0.915, 7.943, 14.724], [1.544, 3.213, 7.445], [5.978, 0.838, 9.286], [6.539, 0.26, 5.522], [0.088, 8.867, 8.841], [5.784, 6.479, 8.504], [7.687, 3.846, 7.653], [4.573, 2.698, 7.765], [7.172, 0.438, 13.352], [4.951, 7.168, 9.704], [0.469, 8.68, 7.259], [9.09, 5.178, 6.014], [3.712, 7.291, 12.918], [5.279, 3.87, 8.68], [4.684, 1.867, 15.211], [10.352, 9.984, 6.484], [1.407, 2.9, 11.565], [6.978, 9.339, 10.872], [9.738, 0.863, 8.614], [0.191, 7.346, 11.737], [5.798, 6.813, 6.897], [9.214, 5.057, 10.047], [4.536, 1.378, 8.721], [9.944, 0.983, 7.014], [3.575, 8.362, 7.346], [7.333, 9.543, 12.438], [6.461, 5.6, 6.068], [1.239, 3.347, 14.127], [6.073, 9.755, 6.739], [3.412, 2.229, 12.968], [9.519, 5.755, 8.633], [6.605, 8.215, 6.587], [3.15, 3.108, 7.104], [6.627, 10.364, 8.154], [1.504, 2.949, 9.033], [10.481, 7.232, 6.742], [4.793, 1.907, 22.661], [2.934, 2.145, 17.244], [1.291, 8.628, 24.05], [1.288, 9.882, 22.467], [10.07, 11.017, 20.76], [6.54, 6.044, 22.95], [8.313, 10.987, 18.769], [1.293, 7.157, 22.663], [6.539, 4.669, 24.42], [8.287, 9.884, 22.468], [10.04, 6.045, 22.95], [4.793, 3.377, 24.052], [0.118, 7.342, 13.375], [1.407, 4.62, 20.332], [10.101, 1.584, 18.714], [10.081, 5.425, 20.776], [8.29, 7.16, 22.66], [8.099, 5.83, 18.801], [4.376, 10.82, 18.699], [1.294, 4.631, 22.47], [6.515, 8.528, 20.528], [6.472, 0.572, 20.698], [3.014, 1.852, 19.27], [1.256, 9.591, 20.339], [6.84, 1.946, 19.225], [3.042, 2.229, 24.478], [3.04, 4.67, 24.429], [1.388, 10.968, 18.858], [8.221, 4.647, 20.35], [10.036, 2.23, 24.478], [3.043, 7.48, 24.478], [6.492, 5.879, 20.803], [10.519, 1.729, 16.841], [6.486, 7.069, 19.012], [4.854, 2.967, 18.895], [6.54, 9.92, 24.426], [8.291, 1.912, 22.652], [4.791, 7.159, 22.659], [3.035, 8.487, 20.623], [10.038, 0.794, 22.951], [4.824, 4.452, 20.369], [6.539, 7.478, 24.477], [10.041, 7.48, 24.476], [4.797, 9.883, 22.465], [4.788, 4.632, 22.469], [3.04, 0.794, 22.95], [10.329, 8.588, 15.752], [8.664, 3.008, 19.238], [1.29, 1.907, 22.667], [4.749, 9.66, 20.313], [4.792, 8.628, 24.05], [3.075, 3.371, 20.616], [3.041, 9.921, 24.419], [8.291, 3.378, 24.046], [4.888, 3.098, 16.791], [6.571, 3.403, 20.625], [8.291, 4.636, 22.464], [6.545, 2.227, 24.475], [8.29, 8.629, 24.051], [10.039, 4.672, 24.422], [6.543, 0.792, 22.95], [3.048, 5.873, 20.815], [1.598, 5.71, 18.618], [3.117, 7.107, 19.136], [8.319, 9.582, 20.256], [4.37, 9.098, 15.524], [1.291, 3.38, 24.054], [3.042, 0.54, 20.868], [3.042, 6.042, 22.955], [10.036, 9.922, 24.423], [10.06, 8.508, 20.127], [4.749, 5.761, 18.815], [7.634, 10.382, 14.773], [6.973, 5.884, 14.44], [9.985, 7.226, 17.826], [2.398, 10.171, 16.666], [6.42, 9.834, 16.749], [6.408, 1.705, 17.31], [3.786, 9.648, 13.145], [7.974, 4.123, 13.254], [1.852, 6.865, 15.457], [1.267, 3.914, 16.466], [7.92, 8.511, 18.467], [1.754, 8.447, 18.383], [4.433, 6.522, 15.186], [4.769, 8.283, 18.629], [5.773, 3.51, 13.312], [9.983, 10.316, 13.548], [0.998, 3.04, 19.172], [3.601, 4.508, 16.106], [2.896, 4.815, 12.59]]}, "run_times": ["melt and quench of 2 cells with the learned potential PET-MAD, 64 runs (163 atoms): 2,123 to 6,211 s each on 4 vCPUs (AMD EPYC, Intel Xeon).", "r²SCAN relaxation, 128 runs (163 atoms): 343 to 2,501 s each on 16 vCPUs (AMD EPYC, Intel Xeon).", "HSE06 single point, 4 runs (163 atoms): 776 to 2,224 s each on 16 vCPUs (AMD EPYC, Intel Xeon)."]}